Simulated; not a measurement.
{"formula": "C16H24Mn3N22O10", "space_group": "P-1", "property": "orbital make-up of the electronic states", "method": {"name": "r²SCAN+rVV10, with Löwdin's projections of the states", "program": "our DFT code", "known_error": "In our tests on 61 crystals, our DFT code and VASP agreed within 0.05 eV on a centre and 1 point on a share nine times in ten, but another choice of orbitals often changes a share by 10 to 60% of itself, and typically moves a centre by 0.1 eV, or by 0.3 for an early metal's d and 0.7 for a metal's p."}, "notes": ["Our DFT code projects the states on free atoms' orbitals, made orthogonal by Löwdin's method, and our own script averages over energy, so counts and shares are approximate.", "A shell's centre is the mean energy of the middle 80% of its filled states, over all its element's atoms, and its marks are the means around their 10% and 90% points. Its count includes its share of the bonds, so a formally empty shell has one too.", "What a shell has below the lowest energy that is counted, as in the 2s bands of N, O and F, is left out, so its count can be short.", "Energies are from the valence-band top, and states are counted down to −12 eV. A shell may have gaps between its marks, so its centre is a mean and needn't be a level. Weight in a distant band can pull a mark far out, and the centre too.", "The shares of the highest filled and the lowest empty state are means over any states that are degenerate with them. Those within 0.3 eV can differ, since a flatter band nearby can outweigh that state.", "The rest of the states lies in shells that aren't named, such as most elements' outer s, or in no orbital, as between the atoms. Most metals' empty p shells aren't projected on, so their neighbours' counts and shares take in part of that weight.", "The remaining notes are on the crystal's structure and ground state.", "r²SCAN makes azides too stable beside N₂. So an azide can seem stable though the real one would release energy by giving off N₂.", "Without a U, the gap in r²SCAN+rVV10 of a compound with moments on an open d shell can be several times too narrow.", "r²SCAN+rVV10 can choose the wrong magnetic order, or give one to a crystal that really has none."], "caution": "The crystal's structure or ground state is in some doubt; see the notes after the results.", "structure": {"cell": {"a": 7.336, "b": 10.321, "c": 11.088, "alpha": 62.11, "beta": 79.85, "gamma": 83.97}, "sites": [["Mn", "1a", 0, 0, 0], ["Mn", "2i", 0.2007, 0.3502, 0.7556], ["C", "2i", 0.2071, 0.0384, 0.5957], ["C", "2i", 0.2025, 0.8399, 0.5289], ["C", "2i", 0.2462, 0.9829, 0.4947], ["C", "2i", 0.2548, 0.7878, 0.4332], ["C", "2i", 0.3317, 0.0712, 0.3623], ["C", "2i", 0.3484, 0.8766, 0.3052], ["C", "2i", 0.3588, 0.1264, 0.0198], ["C", "2i", 0.4667, 0.1142, 0.1311], ["O", "2i", 0.0943, 0.3042, 0.1447], ["O", "2i", 0.1695, 0.4943, 0.853], ["O", "2i", 0.2567, 0.0224, 0.0494], ["O", "2i", 0.3896, 0.2374, 0.9054], ["O", "2i", 0.4913, 0.3922, 0.2266], ["N", "1g", 0, 0.5, 0.5], ["N", "1h", 0.5, 0.5, 0.5], ["N", "2i", 0.0373, 0.7643, 0.0876], ["N", "2i", 0.0213, 0.484, 0.6087], ["N", "2i", 0.1194, 0.0467, 0.7835], ["N", "2i", 0.1198, 0.9612, 0.7246], ["N", "2i", 0.1571, 0.6872, 0.0647], ["N", "2i", 0.2032, 0.1702, 0.6947], ["N", "2i", 0.2598, 0.1686, 0.5751], ["N", "2i", 0.2687, 0.6113, 0.0418], ["N", "2i", 0.3802, 0.0168, 0.2714], ["N", "2i", 0.4512, 0.4556, 0.6188], ["H", "2i", 0.0242, 0.2186, 0.1666], ["H", "2i", 0.0695, 0.5688, 0.8465], ["H", "2i", 0.1289, 0.3558, 0.0446], ["H", "2i", 0.1305, 0.7698, 0.6301], ["H", "2i", 0.2258, 0.6771, 0.4585], ["H", "2i", 0.2882, 0.5409, 0.8386], ["H", "2i", 0.365, 0.1848, 0.326], ["H", "2i", 0.4002, 0.8395, 0.2289], ["H", "2i", 0.3963, 0.9313, 0.8877], ["H", "2i", 0.4128, 0.4611, 0.1598], ["H", "2i", 0.472, 0.4232, 0.2984], ["H", "2i", 0.4821, 0.2214, 0.1234]], "relaxed_in": "r²SCAN+rVV10", "starting_structure": "a measured one from the Crystallography Open Database"}, "values": {"filled_shells": {"Mn 3d": {"electrons_per_atom": 5.2, "centre_eV": -2.0, "lower_mark_eV": -5.1, "upper_mark_eV": -0.2}, "C 2p": {"electrons_per_atom": 2.4, "centre_eV": -6.74, "lower_mark_eV": -9.8, "upper_mark_eV": -3.3}, "O 2p": {"electrons_per_atom": 4.9, "centre_eV": -5.33, "lower_mark_eV": -9.2, "upper_mark_eV": -2.8}, "N 2p": {"electrons_per_atom": 3.1, "centre_eV": -5.65, "lower_mark_eV": -9.0, "upper_mark_eV": -1.7}, "H 1s": {"electrons_per_atom": 0.5, "centre_eV": -7.86, "lower_mark_eV": -9.6, "upper_mark_eV": -5.4}}, "shares_within_0.3_eV_of_the_valence_band_top_percent": {"Mn 3d": 56, "N 2p": 27, "O 2p": 7, "C 2p": 2, "the rest": 7}, "shares_within_0.3_eV_of_the_conduction_band_bottom_percent": {"C 2p": 69, "N 2p": 24, "H 1s": 1, "O 2p": 1, "the rest": 4}, "shares_of_the_highest_filled_state_percent": {"Mn 3d": 54, "N 2p": 33, "O 2p": 4, "C 2p": 2, "the rest": 7}, "shares_of_the_lowest_empty_state_percent": {"C 2p": 70, "N 2p": 23, "H 1s": 1, "Mn 3d": 1, "O 2p": 1, "the rest": 4}}, "ground_state": {"method": "r²SCAN+rVV10", "program": "our DFT code", "energy_above_hull_meV_per_atom": 265, "magnetic_order": "antiferromagnetic"}, "notes_on_the_results": {"notes": ["The remaining notes are on the crystal's structure and ground state.", "Its volume ends 7% smaller than in the measured structure from which it began."]}, "run_times": {"this_property": ["Our DFT code, r²SCAN+rVV10 single point with density of states (150 atoms, 36 k-points, 144-point k-mesh for the density of states, spin-polarised): 25 min on 16 vCPUs (AMD EPYC)."]}}